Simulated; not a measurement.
{"formula": "BaYCuSi3", "space_group": "Fmmm", "property": "Bader charges", "method": {"name": "r²SCAN, with Bader's analysis of the density", "program": "our DFT code", "known_error": "In our tests on over 100 crystals, our DFT code's and VASP's mean charges of an element differed by 0.01 e in the median, and by about 0.3 e at most, in perchlorates, where our DFT code's match a calculation with all the electrons."}, "notes": ["Sites are numbered by element in the order of the structure's list, and are given only where an element's atoms differ by 0.05 e or more.", "A Bader charge is not an oxidation state: in a salt it's usually smaller, and in an alloy it also counts how the atoms share the space.", "Our own script averages the atoms' charges, and gives any maximum of the density on a bond between two like atoms of a non-metal or metalloid to those atoms.", "Electrons between the atoms, as in an electride, count as an atom's unless the density has a maximum there."], "values": {"mean_charges_e": {"Ba": 1.16, "Y": 1.67, "Cu": -0.47, "Si": -0.78}, "charges_of_unlike_sites_e": {"Si1": -0.88, "Si2": -0.74}, "mean_basin_volumes_Å3": {"Ba": 24.6, "Y": 17.7, "Cu": 18.7, "Si": 23.4}}, "structure": {"cell": {"a": 8.089, "b": 8.94, "c": 14.506}, "sites": [["Ba", "8f", 0.25, 0.25, 0.25], ["Y", "8h", 0, 0.237, 0], ["Cu", "8i", 0, 0, 0.337], ["Si", "8i", 0, 0, 0.1582], ["Si", "16n", 0.2418, 0, 0.4202]], "relaxed_in": "r²SCAN", "starting_structure": "a calculated one from the Open Quantum Materials Database"}, "ground_state": {"method": "r²SCAN", "program": "our DFT code", "energy_above_hull_meV_per_atom": 108, "magnetic_order": "none"}, "run_times": {"this_property": ["Our DFT code, r²SCAN single point with Bader charges (12 atoms, 360 k-points): 14 s on 16 vCPUs (Intel Xeon)."]}}